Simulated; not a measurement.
{"material": "amorphous SiO₂/largely crystalline HfO₂ with an oxide layer of 50% Ac and 50% Ge", "family": "dipole layers between amorphous silica and largely crystalline hafnia", "design": {"dopant": "Ge", "codopant": "Ac", "share": 50}, "added_cations_1e14_per_cm2": {"Ac": 3.63, "Ge": 3.63}, "method": "Learned potentials made this structure. NEP89 quenched the two films, and PET-MAD relaxed them, and then, with every mass set to 25 u, melted the middle of the stack at 5000 K, held it at 3200 K for 4.5 ps, cooled it to 1400 K in 9 ps and then to 100 K, and relaxed it. r²SCAN at 500 eV (PAW, Γ point, dipole correction) then relaxed it for up to 12 steps, towards 0.12 eV/Å. Atoms tagged 0 stayed where the potentials put them, and those tagged 2 moved as one body. The undoped stacks' and crystalline oxides' values were calculated beforehand in the DFT code, with the same PAW files. A threshold shift is the vacuum step of a blank, which is the same stack with a layer of HfO₂, less this stack's.", "check_against_measurements": "This method missed its check: for six elements, differences between mean shifts were 0.32 V off, where 0.25 was allowed and predicting no change gives 0.44. That supports a large change's direction, and not its size. The other quantities are unchecked. No measured shift was compared for Ac. No measured shift was compared for Ge.", "limits": "There is no silicon channel, gate metal or fixed charge, and the layer was put at the interface by hand. The potentials have no explicit long-range electrostatics. PET-MAD's energies favour large dipoles more than r²SCAN's do, so it probably exaggerates differences between layers. The slab's free faces can set its gap. The melt's height is fixed by an assumed volume for each oxide, which the added thickness mostly repeats.", "note": "This is one small glass. Its step scatters from glass to glass by 0.6 to 1.2 V, depending on the layer, so only the mean of many is a prediction. A state's shares are as the DFT code divides it among the atoms, and another division would give other shares.", "zero_of_the_shifts": "The blank only adds HfO₂ to HfO₂, which should shift nothing, yet its vacuum step lies 0.26 ± 0.05 V from that of the stack with no layer, for an unknown cause. So the zero of these shifts is unsure by about that much, and those from the blank were mostly more negative than the measured ones.", "threshold_shift_of_all_cells_V": {"mean": -0.442, "standard_error": 0.082, "cells": 124, "mean_from_the_stack_with_no_layer": -0.177}, "r2SCAN": {"vacuum_step_hafnia_less_silica_eV": -0.026, "slab_gap_eV": 1.831, "highest_filled_state_shares": {"Si": 0.01, "O": 0.95, "Hf": 0.02, "Ac": 0.02, "Ge": 0.0}, "lowest_empty_state_shares": {"Si": 0.08, "O": 0.51, "Hf": 0.0, "Ac": 0.0, "Ge": 0.41}, "threshold_shift_V": -2.057, "largest_force_left_eV_per_angstrom": 0.15, "dopants": {"Ac": {"effective_coordination_number": 4.82, "oxygen_bond_angstrom": 2.504, "share_of_its_oxygens_on_Si": 0.44, "share_of_its_oxygens_on_Hf": 0.56}, "Ge": {"effective_coordination_number": 4.03, "oxygen_bond_angstrom": 1.78, "share_of_its_oxygens_on_Si": 0.31, "share_of_its_oxygens_on_Hf": 0.5}}, "Si_O_Si_bridges": 42, "oxygens_on_one_Si": 12, "O_O_bonds": 0}, "structure_from_the_learned_potentials": {"cell_angstrom": [10.5, 10.5, 30.0], "elements": "Si Si Si O O Si O Si O O O O O Si O Si O Si O O O Si O O Si O O O O O Si Si Si O Si Si O Si O O O O Si O Si O O O O O Si Si O O O Si Si O O O Si O O Si O O O O O O O O Hf O O O Hf O O O O O O O O O O O Hf Hf O O O O Hf O Hf Hf Hf Hf Hf O O O O Hf O Hf O Hf Hf O O O O Hf O O Hf O Hf Hf Hf O O Hf Hf O Hf Hf O O O O Hf O O O O O O O O O O O O Ac Ge O O Ge O O O Ac O O O Ge Ac Ac O O Ge O", "tags": "1000001001111010101000100000111111001100000110100011111111101111011010001222122122122221111112211121212112121222112111222112211122122121112212211111111111111111111111", "positions_angstrom": [[7.328, 5.723, 11.619], [4.351, 6.326, 9.043], [2.448, 8.462, 8.194], [2.838, 4.144, 6.354], [7.627, 9.33, 5.496], [5.653, 1.527, 7.944], [5.163, 0.671, 9.411], [7.677, 0.293, 6.191], [6.146, 0.677, 6.624], [0.573, 6.32, 10.268], [6.712, 0.846, 16.308], [4.037, 6.681, 10.608], [3.968, 0.721, 17.076], [7.079, 5.138, 6.297], [8.272, 2.393, 15.115], [1.261, 4.443, 6.604], [2.199, 4.245, 10.442], [0.442, 7.311, 6.545], [1.842, 10.194, 13.507], [1.574, 8.473, 6.811], [0.241, 3.421, 5.803], [9.214, 2.897, 6.119], [8.71, 5.842, 12.418], [8.537, 1.519, 5.46], [8.112, 7.9, 6.127], [5.745, 7.101, 8.885], [7.882, 7.853, 7.748], [10.353, 6.924, 7.996], [10.144, 4.121, 10.861], [8.813, 10.136, 15.126], [9.336, 10.135, 10.685], [8.284, 0.983, 15.898], [0.106, 7.613, 9.436], [9.499, 8.646, 10.007], [7.291, 6.694, 8.737], [4.309, 4.074, 7.033], [2.857, 10.326, 11.064], [4.852, 7.53, 11.753], [3.362, 9.729, 8.542], [4.557, 2.524, 7.345], [8.149, 4.062, 5.735], [8.451, 0.153, 7.609], [8.473, 1.536, 8.477], [7.865, 9.921, 11.393], [3.47, 0.363, 9.671], [7.405, 5.312, 7.888], [1.42, 8.541, 9.426], [3.285, 7.091, 8.109], [7.002, 2.208, 8.547], [9.685, 7.836, 5.692], [1.667, 0.401, 12.115], [9.998, 4.801, 12.403], [7.854, 6.298, 10.167], [6.228, 1.525, 11.974], [9.47, 3.69, 13.42], [9.654, 3.278, 14.968], [2.78, 2.824, 10.877], [9.14, 1.015, 9.85], [1.82, 2.019, 11.925], [4.376, 4.826, 8.467], [5.631, 3.081, 12.307], [6.236, 6.803, 12.149], [4.26, 3.085, 11.428], [0.78, 4.735, 9.847], [0.984, 4.418, 8.224], [2.866, 1.856, 9.523], [0.16, 10.346, 11.593], [9.368, 2.627, 7.717], [9.853, 7.592, 14.942], [7.318, 6.586, 5.562], [1.026, 5.926, 5.966], [5.529, 4.662, 6.107], [1.222, 10.104, 20.303], [3.822, 6.379, 22.717], [6.309, 1.132, 24.476], [3.822, 9.878, 22.719], [6.548, 2.995, 20.29], [6.351, 6.379, 22.52], [1.104, 6.375, 22.541], [5.371, 6.345, 18.832], [6.308, 4.63, 24.474], [3.509, 1.125, 24.537], [7.792, 4.679, 20.092], [8.749, 8.126, 24.54], [1.063, 4.625, 24.497], [6.309, 8.135, 24.47], [9.078, 2.872, 22.725], [0.05, 2.915, 18.737], [6.76, 9.889, 20.468], [4.067, 7.979, 19.131], [4.817, 9.161, 14.842], [5.392, 4.626, 20.949], [7.979, 6.714, 18.527], [6.351, 9.886, 22.516], [2.36, 6.376, 24.12], [2.382, 7.0, 18.94], [1.048, 6.136, 20.255], [8.763, 4.576, 18.177], [10.196, 1.124, 23.02], [5.403, 9.865, 16.595], [7.602, 9.877, 24.104], [5.153, 6.212, 15.399], [1.105, 9.877, 22.539], [7.91, 2.769, 18.594], [10.368, 4.615, 20.991], [2.36, 2.874, 24.12], [10.462, 5.728, 18.614], [10.193, 4.623, 23.022], [5.191, 8.09, 20.849], [7.601, 6.376, 24.107], [2.36, 9.876, 24.121], [9.078, 9.874, 22.723], [2.3, 4.61, 20.11], [10.438, 1.164, 20.898], [6.353, 2.875, 22.517], [1.149, 3.078, 20.436], [4.586, 8.06, 17.185], [0.022, 8.203, 20.363], [7.601, 2.873, 24.106], [3.509, 8.126, 24.536], [4.94, 4.628, 23.001], [6.301, 6.673, 17.074], [6.614, 6.259, 20.441], [1.106, 2.87, 22.538], [3.824, 2.877, 22.721], [9.201, 1.252, 19.108], [4.167, 0.986, 19.19], [5.229, 9.108, 11.318], [4.939, 8.13, 22.998], [4.941, 1.128, 23.0], [9.844, 8.322, 17.529], [1.065, 8.127, 24.497], [8.747, 4.623, 24.538], [0.458, 0.056, 18.633], [10.194, 8.126, 23.022], [3.043, 9.637, 19.667], [7.81, 8.033, 20.626], [2.385, 1.545, 19.883], [1.065, 1.128, 24.497], [8.751, 1.122, 24.539], [9.342, 1.119, 17.081], [9.079, 6.376, 22.728], [3.508, 4.628, 24.535], [5.548, 9.862, 18.792], [3.827, 7.492, 12.996], [2.884, 3.648, 16.694], [7.207, 8.384, 16.403], [1.018, 7.853, 13.343], [9.009, 8.159, 19.147], [0.486, 2.409, 15.048], [7.055, 4.836, 16.982], [8.97, 8.597, 16.017], [7.684, 1.217, 20.575], [8.333, 9.831, 19.076], [5.197, 1.008, 20.895], [1.444, 1.526, 16.849], [5.211, 2.646, 18.799], [9.738, 4.376, 16.218], [2.471, 7.284, 15.234], [6.247, 0.002, 11.214], [5.253, 3.254, 16.237], [1.553, 5.568, 16.758], [6.632, 4.238, 11.646], [0.777, 5.561, 12.96], [4.15, 7.542, 14.796], [5.402, 3.204, 13.859]]}, "structure_after_r2SCAN": {"cell_angstrom": [10.5, 10.5, 30.0], "elements": "Si Si Si O O Si O Si O O O O O Si O Si O Si O O O Si O O Si O O O O O Si Si Si O Si Si O Si O O O O Si O Si O O O O O Si Si O O O Si Si O O O Si O O Si O O O O O O O O Hf O O O Hf O O O O O O O O O O O Hf Hf O O O O Hf O Hf Hf Hf Hf Hf O O O O Hf O Hf O Hf Hf O O O O Hf O O Hf O Hf Hf Hf O O Hf Hf O Hf Hf O O O O Hf O O O O O O O O O O O O Ac Ge O O Ge O O O Ac O O O Ge Ac Ac O O Ge O", "tags": "1000001001111010101000100000111111001100000110100011111111101111011010001222122122122221111112211121212112121222112111222112211122122121112212211111111111111111111111", "positions_angstrom": [[7.445, 5.5, 11.55], [4.351, 6.326, 9.043], [2.448, 8.462, 8.194], [2.838, 4.144, 6.354], [7.627, 9.33, 5.496], [5.653, 1.527, 7.944], [5.121, 0.705, 9.253], [7.677, 0.293, 6.191], [6.146, 0.677, 6.624], [0.571, 6.256, 10.277], [7.001, 0.258, 16.03], [4.079, 6.618, 10.617], [4.257, 0.135, 16.885], [7.079, 5.138, 6.297], [8.572, 1.667, 14.698], [1.261, 4.443, 6.604], [2.266, 4.2, 10.446], [0.442, 7.311, 6.545], [1.991, 10.029, 13.504], [1.574, 8.473, 6.811], [0.241, 3.421, 5.803], [9.214, 2.897, 6.119], [8.822, 5.599, 12.346], [8.537, 1.519, 5.46], [8.112, 7.9, 6.127], [5.745, 7.101, 8.885], [7.882, 7.853, 7.748], [10.353, 6.924, 7.996], [10.201, 3.959, 10.757], [9.078, 9.454, 14.901], [9.487, 10.121, 10.75], [8.57, 0.344, 15.609], [0.122, 7.568, 9.456], [9.54, 8.64, 10.017], [7.291, 6.694, 8.737], [4.309, 4.074, 7.033], [3.096, 10.311, 11.093], [4.95, 7.256, 11.852], [3.362, 9.729, 8.542], [4.557, 2.524, 7.345], [8.149, 4.062, 5.735], [8.451, 0.153, 7.609], [8.473, 1.536, 8.477], [8.217, 9.806, 11.784], [3.554, 0.379, 9.643], [7.405, 5.312, 7.888], [1.453, 8.47, 9.451], [3.285, 7.091, 8.109], [7.002, 2.208, 8.547], [9.685, 7.836, 5.692], [1.872, 0.327, 12.146], [10.085, 4.538, 12.345], [7.888, 6.275, 10.152], [6.294, 1.295, 11.809], [9.529, 3.364, 13.26], [9.832, 2.724, 14.708], [2.861, 2.77, 10.874], [9.06, 0.931, 9.88], [2.025, 1.958, 12.016], [4.376, 4.826, 8.467], [5.767, 2.892, 12.161], [6.308, 6.47, 12.172], [4.4, 3.0, 11.283], [0.841, 4.672, 9.848], [0.984, 4.418, 8.224], [2.791, 1.807, 9.526], [0.391, 10.367, 11.483], [9.368, 2.627, 7.717], [10.086, 6.917, 14.789], [7.318, 6.586, 5.562], [1.026, 5.926, 5.966], [5.529, 4.662, 6.107], [1.461, 9.48, 20.047], [4.078, 5.732, 22.489], [6.565, 0.486, 24.248], [4.078, 9.231, 22.49], [6.778, 2.339, 20.067], [6.608, 5.732, 22.291], [1.36, 5.728, 22.312], [5.623, 5.748, 18.597], [6.564, 3.983, 24.245], [3.766, 0.478, 24.309], [8.02, 4.02, 19.882], [9.005, 7.48, 24.311], [1.32, 3.978, 24.268], [6.565, 7.488, 24.241], [9.335, 2.225, 22.497], [0.226, 2.303, 18.519], [7.021, 9.255, 20.254], [4.292, 7.335, 18.899], [5.113, 8.656, 14.697], [5.635, 3.991, 20.719], [8.231, 6.072, 18.33], [6.607, 9.239, 22.287], [2.617, 5.729, 23.892], [2.631, 6.349, 18.744], [1.293, 5.475, 20.024], [8.992, 3.898, 17.988], [10.452, 0.477, 22.791], [5.722, 9.308, 16.463], [7.858, 9.23, 23.876], [5.322, 5.656, 15.248], [1.362, 9.23, 22.311], [8.098, 2.1, 18.355], [10.604, 3.966, 20.767], [2.617, 2.228, 23.891], [10.687, 5.079, 18.401], [10.45, 3.977, 22.794], [5.419, 7.433, 20.623], [7.858, 5.73, 23.878], [2.617, 9.229, 23.892], [9.334, 9.228, 22.495], [2.527, 3.943, 19.874], [10.658, 0.516, 20.656], [6.61, 2.228, 22.289], [1.363, 2.429, 20.194], [4.789, 7.485, 16.929], [0.259, 7.562, 20.146], [7.858, 2.226, 23.878], [3.765, 7.479, 24.308], [5.196, 3.982, 22.772], [6.565, 6.028, 16.86], [6.852, 5.62, 20.218], [1.362, 2.223, 22.309], [4.08, 2.23, 22.493], [9.445, 0.618, 18.849], [4.383, 0.348, 19.002], [5.454, 8.855, 11.519], [5.195, 7.483, 22.77], [5.197, 0.481, 22.771], [10.108, 7.671, 17.346], [1.321, 7.48, 24.269], [9.004, 3.976, 24.309], [0.72, -0.552, 18.376], [10.451, 7.479, 22.794], [3.29, 8.994, 19.442], [8.057, 7.397, 20.426], [2.619, 0.884, 19.721], [1.321, 0.481, 24.268], [9.007, 0.476, 24.31], [9.608, 0.544, 16.794], [9.335, 5.729, 22.499], [3.764, 3.981, 24.306], [5.804, 9.223, 18.585], [3.914, 7.11, 13.055], [3.028, 2.951, 16.476], [7.461, 7.766, 16.238], [1.283, 7.518, 13.276], [9.262, 7.51, 18.951], [0.744, 2.0, 14.707], [7.258, 4.2, 16.793], [9.216, 7.935, 15.854], [7.941, 0.569, 20.344], [8.581, 9.184, 18.837], [5.455, 0.36, 20.675], [1.72, 0.842, 16.42], [5.409, 2.018, 18.62], [9.845, 3.73, 16.021], [2.618, 6.895, 15.249], [6.547, -0.356, 11.74], [5.42, 2.618, 16.107], [1.667, 4.918, 16.46], [6.807, 3.992, 11.472], [0.918, 5.209, 12.877], [4.326, 7.079, 14.899], [5.579, 2.93, 13.709]]}, "run_times": ["melt and quench of 2 cells with the learned potential PET-MAD, 64 runs (166 atoms): 2,563 to 6,130 s each on 4 vCPUs (AMD EPYC, Intel Xeon).", "r²SCAN relaxation, 128 runs (166 atoms): 280 to 3,673 s each on 16 vCPUs (AMD EPYC, Intel Xeon).", "HSE06 single point, 4 runs (166 atoms): 729 to 1,142 s each on 16 vCPUs (AMD EPYC)."]}